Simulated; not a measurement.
{"formula": "SrHfN2", "space_group": "R-3m", "property": "point defect", "of": {"defect": "Mn on Hf's site"}, "method": {"name": "r²SCAN supercell at one k-point, searched from several starting structures in PBEsol, corrected for its size, and set against HSE06's band edges", "program": "VASP 6.6.1, with our DFT code for the band edges and the permittivity, and pydefect 0.10.1 for the correction", "known_error": "Twenty-nine levels of Ti to Cu, nearly all in tetrahedral semiconductors, were 0.2 eV from measured ones on average, but both in gaps of over 3.5 eV were 0.8 too high; formation energies were 0.5 eV off for Schottky and Frenkel pairs, nearly all in halides, and a like calculation of neutral oxygen vacancies was 0.8 eV off."}, "notes": ["Charges from +3 to −1 were calculated, in a supercell of 64 atoms whose images lie 9.7 Å apart. There, at one mean-value k-point, away from Γ, VASP relaxed 30 defect structures with PBEsol, and then, with r²SCAN, the best at each charge that the defect held. A relaxation stops, often at its first step in the second functional, once it is predicted to gain under 4 meV more in the first or 8 meV in the second, and that gain is counted. One that runs out of steps may have up to 50 meV left. The size correction (after Kumagai and Oba) uses a static permittivity of 39 to 143 by axis.", "Where Mn has a partly filled d or f shell, its levels are less sure, since r²SCAN misplaces such a shell.", "N₂ is taken as no richer than at 1000 K and 1 bar, and all else is at 0 K.", "The remaining notes are on the crystal's structure and ground state.", "A real form can lie above another if it is made at high pressure or temperature. DFT can also misrank two forms, as r²SCAN puts rutile above anatase, and hcp Co above bcc."], "caution": "Some of these results are doubtful; see the notes after them.", "structure": {"cell": {"a": 3.341, "c": 17.712}, "sites": [["Sr", "3a", 0, 0, 0], ["Hf", "3b", 0, 0, 0.5], ["N", "6c", 0, 0, 0.2328]], "relaxed_in": "r²SCAN", "starting_structure": "a calculated one from the Materials Project"}, "values": {"host_band_gap_eV": 1.19, "stable_charges": [0, -1], "further_charges_may_be_stable": true, "transition_levels": [{"charges": "0/-1", "above_valence_band_eV": 1.17, "below_conduction_band_eV": 0.02}], "formation_energy_with_fermi_level_at_valence_band_top_eV": {"0": 1.91, "-1": 3.08}, "formation_energy_with_fermi_level_in_mid_gap_eV": 1.91, "growth_for_these_energies": {"favours_the_defect": "most", "chemical_potentials_from_elements_at_0_K_eV": {"Mn": -0.29, "Hf": -3.25}, "in_equilibrium_with": ["N₂ gas at 1000 K and 1 bar", "solid Mn₃N₂ from the Materials Project", "solid Sr₂MnN₃ (structure by analogy)"]}, "unpaired_electrons": {"0": 3, "-1": 4}}, "ground_state": {"method": "r²SCAN", "program": "our DFT code", "energy_above_hull_meV_per_atom": 17, "magnetic_order": "none"}, "notes_on_the_results": {"notes": ["Aligned by the mean electrostatic potential, HSE06's valence-band top lies 0.45 eV below r²SCAN's, and its conduction-band bottom 0.09 eV above r²SCAN's, whose gap is 0.65 eV with the supercell's settings. These values leave out spin–orbit coupling, which narrows the ground state's gap by 0.04 eV. Unless it is said below, a deep level stays put while those edges move, so its depth changes by that edge's shift.", "At a charge of +1, with two unpaired electrons and 78% of the atoms' spin on one Mn, it has 3 N at 1.86 to 1.90 Å, where Hf had 6 N at 2.26 Å (of which 3 N are now 2.63 to 2.73 Å away), and lies 0.4 Å off the site. At a charge of 0, with three unpaired electrons and 92% of the atoms' spin on one Mn, it has 3 N at 1.93 to 1.96 Å, where Hf had 6 N at 2.26 Å (of which 3 N are now 2.56 to 2.65 Å away), and lies 0.3 Å off the site. At a charge of −1, with four unpaired electrons and 93% of the atoms' spin on one Mn, it has 6 N at 2.19 to 2.37 Å, where Hf had 6 N at 2.26 Å.", "At a charge of +3 it or the atoms near it can rearrange, but the best such structure that was found misses being stable by 0.35 eV where it comes nearest: it has 3 N at 1.73 Å, where Hf had 6 N at 2.26 Å (of which 3 N are now 2.67 to 2.71 Å away), and lies 0.4 Å off the site.", "The energy at a charge of +1 turns on whether one of its orbitals shifts with a band edge from r²SCAN to HSE06, so neither that nor its levels are settled. Whether a charge more positive than 0 is stable isn't known, since that turns on an energy that this method can't give.", "These numbers aren't settled, and are only for information. With the Fermi level at the valence-band top, the formation energy came out at 2.12 eV at a charge of +3, 2.22 eV at +2 and 1.77 eV at +1. Counted from the valence-band top, the runs put the level (+1/0) at 0.14 eV.", "The level (0/−1) lies inside r²SCAN's own conduction band, and would leave the gap if it moved with that edge to HSE06's. The level (0/−1) lies so near the conduction-band bottom that the charge −1 may not be stable. Only the nearest neighbours are listed, so longer bonds may be left out.", "The remaining notes are on the crystal's structure and ground state.", "The crystal lies 17 meV per atom above another structure of this formula, one from the Materials Project in space group P4/nmm.", "At its size, the gap in r²SCAN is typically 20 to 40% too narrow, by our tests, and can be under half the real one."]}, "run_times": {"this_property": ["Our DFT code, r²SCAN single point (4 atoms, 196 k-points): 7 s on 4 vCPUs (Intel Xeon).", "Our DFT code, HSE06 single point (4 atoms, 256 k-points): 21 s on 16 vCPUs (AMD EPYC).", "Our DFT code, r²SCAN single point with band energies (4 atoms, 432 k-points, bands at 4 k-points): 10 s on 4 vCPUs (Intel Xeon).", "Our DFT code, r²SCAN DFPT Γ-point phonons, permittivity and Born charges with their ground state (4 atoms, 400 k-points, 1,350-point k-mesh for the density and further k-points of its own for the field's response): 3.5 min on 4 vCPUs (AMD EPYC).", "pydefect, finite-size charge corrections, 29 runs: 2 to 3 s each on 4 vCPUs, summing to 64 s.", "Its runs, timed or not, include those on the perfect crystal, and any on an element, but not those behind its hull of competing phases."]}}